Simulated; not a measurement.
{"formula": "BaPdAl3", "space_group": "I4mm", "property": "orbital make-up of the electronic states", "method": {"name": "r²SCAN, with Löwdin's projections of the states", "program": "our DFT code", "known_error": "In our tests on 61 crystals, our DFT code and VASP agreed within 0.05 eV on a centre and 1 point on a share nine times in ten, but another choice of orbitals often changes a share by 10 to 60% of itself, and typically moves a centre by 0.1 eV, or by 0.3 for an early metal's d and 0.7 for a metal's p."}, "notes": ["Our DFT code projects the states on free atoms' orbitals, made orthogonal by Löwdin's method, and our own script averages over energy, so counts and shares are approximate.", "A shell's centre is the mean energy of the middle 80% of its filled states, over all its element's atoms, and its marks are the means around their 10% and 90% points. Its count includes its share of the bonds, so a formally empty shell has one too.", "Energies are from the Fermi level, and states are counted down to −12 eV, or −17 for Ba 5p and Al 3p. A shell may have gaps between its marks, so its centre is a mean and needn't be a level. Weight in a distant band can pull a mark far out, and the centre too.", "Densities of states are of both spins, and are converged to about 5%, except beside narrow peaks and in dips. Those at the Fermi level are averaged over about 0.1 eV, so beside a steep edge they take in its tail.", "The rest of the states lies in shells that aren't named, such as most elements' outer s, or in no orbital, as between the atoms. Most metals' empty p shells aren't projected on, so their neighbours' counts and shares take in part of that weight.", "The empty d shell of Ba is projected on for the shares, and not for the counts.", "The d shell of Ba is wide enough to take in part of the neighbours' states, so its weight at the Fermi level can be too high.", "These states are calculated without spin–orbit coupling, which would split Ba 5p."], "values": {"filled_shells": {"Ba 5p": {"electrons_per_atom": 5.9, "centre_eV": -13.14, "lower_mark_eV": -13.3, "upper_mark_eV": -11.7}, "Pd 4d": {"electrons_per_atom": 9.4, "centre_eV": -3.34, "lower_mark_eV": -4.3, "upper_mark_eV": -2.1}, "Al 3p": {"electrons_per_atom": 2.3, "centre_eV": -2.55, "lower_mark_eV": -7.0, "upper_mark_eV": -0.4}}, "states_at_the_fermi_level_per_eV_per_atom": 0.45, "mean_states_per_eV_per_atom_in_ranges_from_the_fermi_level": {"−1.5 to 0 eV": 0.54, "−0.3 to 0 eV": 0.5, "0 to 0.3 eV": 0.47, "0 to 1.5 eV": 0.36}, "shares_at_the_fermi_level_percent": {"Al 3p": 53, "Ba 5d": 25, "Pd 4d": 8, "the rest": 15}, "states_at_the_fermi_level_per_eV_per_atom_of_its_element": {"Ba 5d": 0.56, "Pd 4d": 0.18, "Al 3p": 0.4}}, "structure": {"cell": {"a": 4.456, "c": 11.301}, "sites": [["Ba", "2a", 0, 0, 0], ["Pd", "2a", 0, 0, 0.3677], ["Al", "2a", 0, 0, 0.6091], ["Al", "4b", 0, 0.5, 0.2524]], "relaxed_in": "r²SCAN", "starting_structure": "a calculated one from the Alexandria database"}, "ground_state": {"method": "r²SCAN", "program": "our DFT code", "energy_above_hull_meV_per_atom": 76, "magnetic_order": "none"}, "notes_on_the_results": {"notes": ["Within 1.5 eV of the Fermi level the density of states, per eV and atom and averaged over about 0.1 eV, is highest (0.67) at −0.45 eV. Within 1.5 eV of the Fermi level it is lowest (0.23) at +1.35 eV."]}, "run_times": {"this_property": ["Our DFT code, r²SCAN single point with density of states, 2 runs (5 atoms, 9×9×9 k-mesh, 16×16×16 k-mesh for the density of states): 51 to 52 s each on 4 vCPUs.", "Of these, the runs added for the analysis of the shells (methods run: r²SCAN) used 3.4 vCPU-minutes.", "Of these, the runs added for the analysis of the Fermi level (methods run: r²SCAN) used 3.5 vCPU-minutes.", "A calculation may also rest on runs that weren't added for it."]}}